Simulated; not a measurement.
{"formula": "C16H6Cu2N16", "space_group": "P2_1/c", "property": "Bader charges", "method": {"name": "r²SCAN+rVV10, with Bader's analysis of the density", "program": "our DFT code", "known_error": "In our tests on over 100 crystals, our DFT code's and VASP's mean charges of an element differed by 0.01 e in the median, and by about 0.3 e at most, in perchlorates, where our DFT code's match a calculation with all the electrons."}, "notes": ["Sites are numbered by element in the order of the structure's list, and are given only where an element's atoms differ by 0.05 e or more.", "A Bader charge is not an oxidation state: in a salt it's usually smaller, and in an alloy it also counts how the atoms share the space.", "Our own script averages the atoms' charges, and gives any maximum of the density on a bond between two like atoms of a non-metal or metalloid to those atoms.", "The remaining notes are on the crystal's structure and ground state.", "Without a U, the gap in r²SCAN+rVV10 of a compound with moments on an open d shell can be several times too narrow.", "r²SCAN+rVV10 can choose the wrong magnetic order, or give one to a crystal that really has none."], "caution": "The crystal's structure or ground state is in some doubt; see the notes after the results.", "structure": {"cell": {"a": 7.542, "b": 10.922, "c": 12.169, "beta": 112.35}, "sites": [["Cu", "4e", 0.1877, 0.0258, 0.2417], ["C", "4e", 0.0547, 0.5549, 0.5015], ["C", "4e", 0.1259, 0.7076, 0.3983], ["C", "4e", 0.1321, 0.0417, 0.6529], ["C", "4e", 0.2533, 0.7445, 0.0048], ["C", "4e", 0.2756, 0.695, 0.6091], ["C", "4e", 0.277, 0.2495, 0.9015], ["C", "4e", 0.4243, 0.1402, 0.0748], ["C", "4e", 0.42, 0.0505, 0.63], ["N", "4e", 0.023, 0.6084, 0.3978], ["N", "4e", 0.0189, 0.0412, 0.6966], ["N", "4e", 0.177, 0.5921, 0.6068], ["N", "4e", 0.2572, 0.1823, 0.3234], ["N", "4e", 0.2383, 0.0427, 0.5911], ["N", "4e", 0.2804, 0.1684, 0.9779], ["N", "4e", 0.4148, 0.5614, 0.8488], ["N", "4e", 0.4594, 0.6056, 0.3358], ["H", "4e", 0.1031, 0.7507, 0.8135], ["H", "4e", 0.3332, 0.6624, 0.0046], ["H", "4e", 0.3716, 0.7281, 0.6953]], "relaxed_in": "r²SCAN+rVV10", "starting_structure": "a measured one from the Crystallography Open Database"}, "values": {"mean_charges_e": {"Cu": 1.22, "C": 1.19, "N": -1.4, "H": 0.16}, "charges_of_unlike_sites_e": {"C1": 1.23, "C2": 0.58, "C3": 1.81, "C4": 0.03, "C5": 0.53, "C6": 1.82, "C7": 1.71, "C8": 1.83, "N1": -1.31, "N2": -1.4, "N3": -1.31, "N4": -1.41, "N5": -1.53, "N6": -1.53, "N7": -1.4, "N8": -1.34}, "mean_basin_volumes_Å3": {"Cu": 10.0, "C": 8.1, "N": 17.4, "H": 5.3}}, "ground_state": {"method": "r²SCAN+rVV10", "program": "our DFT code", "energy_above_hull_meV_per_atom": 338, "magnetic_order": "antiferromagnetic"}, "notes_on_the_results": {"notes": ["The remaining notes are on the crystal's structure and ground state.", "The crystal's relaxation moved far from the starting structure."]}, "run_times": {"this_property": ["Our DFT code, r²SCAN+rVV10 single point with Bader charges (80 atoms, 54 k-points, spin-polarised): 5.3 min on 16 vCPUs (AMD EPYC)."]}}